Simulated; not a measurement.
{"formula": "Li14Mn2Se9", "space_group": "P-3", "property": "relaxed structure and formation energy", "method": {"name": "r²SCAN", "program": "dft", "known_error": "On compounds other than oxides and halides in our tests, it missed measured formation enthalpies by 0.06 eV per atom and volumes by 1.6% on average. Its competing phases and elements may have used any of our builds. Put on one zero, their energies agreed within 0.13 meV per atom in nine of ten, but about one magnetic run in fifty ended in another state."}, "notes": ["A learned potential took the relaxation's first steps, and DFT finished it. No distortion of lower symmetry was looked for, except any that an order of spins or orbitals brings, so the crystal may be unstable against one.", "The hull is built from a list of measured and predicted phases of these elements, in the same method. Most of those were relaxed by a learned potential and then loosely by DFT, which in a few left the potential's cell as it was.", "In our tests the cohesive energies of 22 transition metals missed by 0.4 eV per atom on average, and a compound carries its elements' errors in proportion.", "A label such as Li1 counts that element's sites, in the structure's order.", "Our list of phases has no other structure of this formula, so none was compared.", "Its gap is called direct or indirect in the zone of the magnetic cell, which is twice as large as the crystal's primitive cell and folds its bands.", "r²SCAN can choose the wrong magnetic order, or give one to a crystal that really has none."], "caution": "Some of these results are doubtful; see the notes after them.", "structure": {"cell": {"a": 7.396, "c": 10.37}, "sites": [["Li", "2c", 0, 0, 0.2503], ["Li", "6g", 0.0179, 0.3442, 0.0884], ["Li", "6g", 0.0332, 0.6745, 0.4109], ["Mn", "2d", "1/3", "2/3", 0.7453], ["Se", "1a", 0, 0, 0], ["Se", "2d", "1/3", "2/3", 0.9882], ["Se", "6g", 0.0236, 0.6867, 0.6621]], "relaxed_in": "r²SCAN", "before_relaxation": {"source": "a calculated one from the Alexandria database", "space_group": "P-3", "cell": {"a": 7.428, "c": 10.409}, "sites": [["Li", "2c", 0, 0, 0.2499], ["Li", "6g", 0.0155, 0.3433, 0.0882], ["Li", "6g", 0.032, 0.6736, 0.4104], ["Mn", "2d", "1/3", "2/3", 0.7452], ["Se", "1a", 0, 0, 0], ["Se", "2d", "1/3", "2/3", 0.9877], ["Se", "6g", 0.0248, 0.6871, 0.6623]]}}, "values": {"formation_energy_eV_per_atom": -1.34, "energy_above_hull_meV_per_atom": 11, "cohesive_energy_eV_per_atom": 3.39, "band_gap_eV": 2.77, "gap_is_direct": false, "least_direct_gap_eV": 2.86, "density_g_per_cm3": 3.1, "volume_Å3_per_atom": 19.65, "magnetic_order": "antiferromagnetic", "kind_of_order_is_decided_in_this_method": true, "net_moment_μB_per_formula_unit": 0.0, "dimensions_of_bonding": 3, "is_polar": false, "nearest_neighbours_Å": {"Mn–Se": 2.52, "Li–Se": 2.55}, "neighbours": {"Li1": "4 Se (3 at 2.57 and 1 at 2.60 Å) [LiSe₄ tetrahedron]", "Li2": "4 Se at 2.58 to 2.68 Å, 4 Li (1 at 3.00, 1 at 3.06 and 2 at 3.09 Å) and 1 Mn at 3.09 Å [LiSe₄ tetrahedron, angles 103 to 120°]", "Li3": "4 Se at 2.55 to 2.63 Å, 2 Li at 3.01 and 3.04 Å and 1 Mn at 3.08 Å [LiSe₄ tetrahedron, angles 103 to 124°]", "Mn": "4 Se at 2.52 Å and 6 Li (3 at 3.08 and 3 at 3.09 Å) [MnSe₄ tetrahedron]", "Se1": "8 Li (2 at 2.60 and 6 at 2.65 Å)", "Se2 and Se3": "1 Mn at 2.52 Å and 6 Li at 2.55 to 2.68 Å"}, "lowest_mixture_of_other_formulas": [{"formula": "Li2Se", "space_group": "Fm-3m", "share_of_atoms": 0.84, "formation_energy_eV_per_atom": -1.429, "structure_is_from": "the Materials Project"}, {"formula": "MnSe", "space_group": "F-43m", "share_of_atoms": 0.16, "formation_energy_eV_per_atom": -0.94, "structure_is_from": "the Materials Project"}], "energy_above_that_mixture_meV_per_atom": 11}, "notes_on_the_results": {"notes": ["Through its 4 Se, Li1 shares edges with 6 Li, and corners with 10 Li (Li–Se–Li 110 to 180°) and 3 Mn. Through its 4 Se, Li2 shares edges with 4 Li and 1 Mn, and corners with 14 Li (Li–Se–Li 103 to 180°) and 1 Mn. Through its 4 Se, Li3 shares edges with 4 Li and 1 Mn, and corners with 12 Li (Li–Se–Li 98 to 174°) and 2 Mn. Through its 4 Se, Mn shares edges with 6 Li, and corners with 12 Li.", "The formation energy is relative to bcc Li, antiferromagnetic δ-Mn (lower in r²SCAN than its usual form) and trigonal Se.", "The MnSe in the mixture lies 40 meV per atom below its usual form, which is in space group Fm-3m (COD 1541251).", "The relaxed crystal is itself among the listed phases, one built by analogy.", "Without a U, the gap in r²SCAN of a compound with moments on an open d shell can be several times too narrow."]}, "run_times": {"relaxation_and_ground_state": ["The learned potential PET-OMat, first guess at the structure, which DFT may not use (25 atoms): 8 s on 4 vCPUs (AMD EPYC).", "r²SCAN single point, 4 runs (25 atoms, spin-polarised): from 20 s (18 k-points) to 35 s (18 k-points, light settings) on 4 vCPUs (Intel Xeon), summing to 1.9 min.", "r²SCAN single point, 9 runs (spin-polarised): from 5 s (50 atoms, 9 k-points, light settings) to 85 s (50 atoms, 48 k-points) on 16 vCPUs, summing to 3.2 min.", "r²SCAN relaxation (25 atoms, 18 k-points, spin-polarised, 5 steps): 20 s on 16 vCPUs (Intel Xeon).", "r²SCAN single point with band energies, 4 runs (50 atoms, 48 k-points, spin-polarised): from 59 s (bands at 15 k-points) to 2.8 min (bands at 85 k-points) on 16 vCPUs, summing to 8.4 min.", "Together these used 3.3 vCPU-hours."]}}